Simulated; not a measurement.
{"material": "GaN with La on 33.3% of the cation sites, as a (0001) film at -1% biaxial strain", "series": ["GaN with 16 X on cation sites, in a cell of 48 formula units, as a film at -1% strain: the element X changes", "GaN with n La on cation sites, in a cell of 48 formula units, as a film at -1% strain: the number n changes", "GaN with 16 La on cation sites, in a cell of 48 formula units, as a film: the strain changes"], "method": "Plane-wave PAW DFT in our DFT code, with static nuclei, in a neutral periodic cell of 48 formula units, Ga32La16N48. Structures were searched with the learned potential PET-MAD, which also proposed the steps, and relaxed on r²SCAN+rVV10's forces at the k-point (¼, ¼, ¼). Values in r²SCAN, PBEsol and LDA are each relaxed again in that functional, on its own lattice, and HSE06's are single points on the r²SCAN+rVV10 structures. Energies, gaps and charges are taken on four k-points that include Γ, after a search for lower electronic states, which also tries spin in the main method, and in the others if the gap is narrow. A gap is between the last filled and the first empty level there, a defect's included. The smooth cutoff is centred at 570 eV, or 510 eV in HSE06. The film is a bulk cell with no surfaces, whose plane is held at this strain from the same composition's stress-free wurtzite phase (positive is tensile). Its height is free. The cations are in one fixed quasi-random arrangement. Coordinations are Hoppe's effective ones, with their weighted bond lengths. The layered structure is the wurtzite's own cell, relaxed with each column's mean buckling held at zero, so it needn't be a minimum. Two cells' levels are lined up by the mean electrostatic potential at their N atoms. There is no vibrational, surface or interface energy.", "known_errors": ["The checks against measurements give mean differences, for r²SCAN+rVV10 unless another method is named. Our marks were set beforehand. A value's is in brackets, and changes between compositions or stresses have to be within 50% of their size, with 80% going the right way.", "The lattice constant a, against AlScN and GaScN films: 0.8% off on 13 values (mark 1%); the changes are 31% off; 9 of 9 go the right way. This met our marks.", "The ratio c/a, against AlScN, AlBN, GaScN and ZnMgO films: 0.9% off on 20 values (mark 1.5%); the changes are 33% off; 12 of 12 go the right way. This met our marks.", "The HSE06 gap, against AlScN, AlBN, AlYN and ZnMgO films: 12% off on 13 values (mark 10%); the changes are 39% off; 7 of 8 go the right way. This missed our marks.", "The dopant's share past which rock salt is lower than wurtzite, against where it first appears in films: 33% off on 4 values (mark 25%). This missed our marks. It's 49% against 35 to 40% in AlScN, 37% against 58% in ZnMgO, and 19% against 30% in AlCrN.", "Other dopants weren't checked, nor the effects of vacancies or strain.", "VASP's r²SCAN+rVV10 differs by 1% on 7 energies (of 339 meV per formula unit on average).", "In undoped crystals, on 33 energies (of 350 meV per formula unit on average), the differences from the RPA are 3% for r²SCAN+rVV10, 5% for r²SCAN, 9% for PBEsol, 6% for LDA and 4% for HSE06.", "A doped cell's stress-free phases are searched twice, the second time harder. So a lower form may remain.", "Another quasi-random arrangement of the dopants changed 36 energies between phases by 5% on average, and 27 meV per formula unit at most."], "changes": {"from": "GaN with La on 33.3% of the cation sites, as a (0001) film at 0% biaxial strain", "the wurtzite phase's gap, in eV": {"r²SCAN+rVV10": 0.03, "r²SCAN": 0.02, "PBEsol": 0.02, "LDA": 0.03, "HSE06": 0.02, "methods_agree_on_the_sign": "too close to tell"}, "the wurtzite phase's last filled and first empty levels, in eV": {"HSE06": [0.01, 0.03]}}, "phases": {"wurtzite": {"search": "PET-MAD relaxed 17 starts, of which 17 kept this phase, and r²SCAN+rVV10 refined 1.", "r²SCAN+rVV10": {"a_A": 3.397, "c_A": 5.572, "c_over_a": 1.64, "mean_u": 0.3758, "least_and_most_buckling_of_a_column_A": [0.31, 0.93], "volume_per_cation_site_A3": 27.84, "by_element": {"Ga": {"coordination": 3.9, "bond_A": 1.975, "bader_charge_e": 1.59}, "La": {"coordination": 4.0, "bond_A": 2.373, "bader_charge_e": 1.82}, "N": {"coordination": 3.1, "bond_A": 2.012, "bader_charge_e": -1.67}}, "mean_stress_in_the_plane_GPa": -1.9}, "r²SCAN": {"a_A": 3.41, "c_A": 5.583}, "PBEsol": {"a_A": 3.397, "c_A": 5.559}, "LDA": {"a_A": 3.361, "c_A": 5.516}, "gap_eV": {"r²SCAN+rVV10": 1.53, "r²SCAN": 1.54, "PBEsol": 1.14, "LDA": 1.23, "HSE06": 2.31}}, "layered hexagonal (held flat)": {"not_found": "In r²SCAN+rVV10 it distorted past our own limit of 0.40 Å rms. It ended 0.44 Å rms from that lattice's sites. That end lies at +293.4 meV per formula unit from the wurtzite phase."}}, "r²SCAN+rVV10_structure_of_the_wurtzite_phase": {"cell_A": [[10.191, 0.0, 0.0], [0.0, 11.768, 0.0], [0.0, 0.0, 11.143]], "fractional_positions": {"Ga": "0.9973 0.0246 0.9847; 0.1677 0.2448 0.9949; 0.9978 0.1528 0.2325; 0.9973 0.0182 0.4983; 0.1428 0.2611 0.4997; 0.9869 0.1711 0.7417; 0.1573 0.4113 0.7519; 0.9982 0.6761 0.2797; 0.1635 0.9331 0.2699; 0.9888 0.5010 0.5224; 0.9862 0.6690 0.7533; 0.1545 0.9165 0.7537; 0.3310 0.1707 0.2605; 0.5049 0.4051 0.2527; 0.5267 0.2513 0.4720; 0.3214 0.4959 0.0155; 0.4902 0.7450 0.9927; 0.5292 0.9201 0.2581; 0.5236 0.7482 0.5050; 0.5102 0.9027 0.7365; 0.8219 0.2457 0.9690; 0.6808 0.1510 0.2599; 0.6910 0.9909 0.4942; 0.8373 0.2490 0.5052; 0.6724 0.1531 0.7188; 0.8312 0.4143 0.7363; 0.6369 0.5046 0.9859; 0.8542 0.9212 0.2606; 0.6886 0.5052 0.5085; 0.8352 0.7525 0.5148; 0.6737 0.6694 0.7358; 0.8443 0.9245 0.7364", "La": "0.1414 0.4002 0.2502; 0.9710 0.4843 0.9878; 0.1123 0.7704 0.0257; 0.1647 0.7682 0.5055; 0.3357 0.9917 0.0190; 0.5137 0.2686 0.0237; 0.3674 0.0189 0.4843; 0.3168 0.1566 0.7398; 0.5291 0.3907 0.7502; 0.3567 0.6734 0.2377; 0.3454 0.4776 0.4951; 0.3434 0.6617 0.7728; 0.6686 0.0104 0.9944; 0.8085 0.3959 0.2654; 0.7899 0.7653 0.9905; 0.6924 0.6657 0.2568", "N": "0.0073 0.9978 0.1779; 0.1666 0.2122 0.1695; 0.9906 0.1761 0.4235; 0.1317 0.4197 0.4557; 0.0013 0.0111 0.6783; 0.1291 0.2602 0.6762; 0.9961 0.1831 0.9237; 0.1774 0.4042 0.9414; 0.9671 0.5323 0.1997; 0.1585 0.7669 0.2493; 0.9761 0.6561 0.4553; 0.1550 0.9595 0.4367; 0.9953 0.5012 0.7076; 0.1431 0.7544 0.7256; 0.9626 0.6634 0.9232; 0.1471 0.9473 0.9239; 0.3500 0.0012 0.2412; 0.5117 0.2344 0.2331; 0.3231 0.2238 0.4286; 0.5592 0.4099 0.4209; 0.3304 0.9582 0.6899; 0.5134 0.2124 0.6410; 0.3308 0.1746 0.9466; 0.4719 0.4409 0.9415; 0.3427 0.4680 0.1958; 0.5368 0.7855 0.1558; 0.3630 0.6754 0.4552; 0.5483 0.8976 0.4292; 0.3204 0.4738 0.7008; 0.5272 0.7519 0.6754; 0.3175 0.6659 0.0003; 0.5085 0.8885 0.9092; 0.6887 0.9975 0.2118; 0.8311 0.2195 0.1551; 0.6874 0.1583 0.4352; 0.8393 0.4126 0.4744; 0.6759 0.9918 0.6751; 0.8284 0.2477 0.6803; 0.6661 0.1779 0.8915; 0.7754 0.4016 0.9110; 0.6386 0.4863 0.1588; 0.8721 0.7714 0.1953; 0.6827 0.6650 0.4630; 0.8531 0.9154 0.4437; 0.6901 0.5143 0.6791; 0.8351 0.7586 0.6937; 0.6225 0.6507 0.9096; 0.8567 0.9406 0.9105"}}, "run_times": ["one phase's search with PET-MAD, and its r²SCAN+rVV10 relaxations in our DFT code (96 atoms): 248 s on 4 vCPUs (AMD EPYC).", "one phase's search with PET-MAD, and its r²SCAN+rVV10 relaxations in our DFT code (96 atoms): 198 s on 8 vCPUs (AMD EPYC).", "one phase's r²SCAN+rVV10 relaxations in our DFT code as a clamped film, with starts and steps from PET-MAD (96 atoms): 260 s on 8 vCPUs (AMD EPYC).", "relaxations in our DFT code, with steps from PET-MAD, with no result as it ran out of memory: 316 s on 8 vCPUs (Intel Xeon).", "one route's r²SCAN+rVV10 relaxations and elastic bands in our DFT code, with starts and steps from PET-MAD (96 atoms): 3,464 s on 16 vCPUs (Intel Xeon).", "r²SCAN+rVV10 single points in our DFT code, with a search for lower electronic states and Bader charges (96 atoms): 302 s on 8 vCPUs (AMD EPYC).", "the phases, bands and saddle relaxed again in r²SCAN, in our DFT code, with steps from PET-MAD (96 atoms): 252 s on 8 vCPUs (AMD EPYC).", "r²SCAN single points in our DFT code, with a search for lower electronic states (96 atoms): 71 s on 8 vCPUs (Intel Xeon).", "the phases, bands and saddle relaxed again in PBEsol, in our DFT code, with steps from PET-MAD (96 atoms): 154 s on 8 vCPUs (AMD EPYC).", "PBEsol single points in our DFT code, with a search for lower electronic states (96 atoms): 27 s on 8 vCPUs (Intel Xeon).", "the phases, bands and saddle relaxed again in LDA, in our DFT code, with steps from PET-MAD (96 atoms): 218 s on 8 vCPUs (AMD EPYC).", "LDA single points in our DFT code, with a search for lower electronic states (96 atoms): 25 s on 8 vCPUs (Intel Xeon).", "HSE06 single points in our DFT code, with a search for lower electronic states (96 atoms): 831 s on 16 vCPUs (Intel Xeon)."]}